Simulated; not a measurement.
{"formula": "NdB6", "space_group": "Pm-3m", "property": "relaxed structure and ground state", "method": {"name": "r²SCAN+D3", "program": "our DFT code", "in_general": "The crystal is relaxed with density functional theory in our DFT code, a plane-wave PAW code, using r²SCAN+D3, with spin. That is r²SCAN, a meta-GGA functional, with the D3(BJ) correction for dispersion forces. DFT starts from a learned potential's guess (PET-MAD or PET-OMat) where that lies near the starting structure, and from the starting structure too where the guess goes far. A few collinear magnetic orders are tried wherever a moment survives, and the relaxation keeps the starting symmetry unless such an order lowers it. All this is at 0 K, for perfectly ordered crystals, without zero-point energy, spin–orbit coupling or a Hubbard U. D3 adds an attraction between pairs of atoms, whose strength goes by their elements and their numbers of neighbours. It is used with Becke–Johnson damping and without its three-body term. D4 has one, but its pair terms differ too, since they depend on charges and have other fitted numbers. In the binding between layers, chains or molecules, that difference outweighed the triples in about half of 38 crystals that we compared. For some elements the pairs' strength can change abruptly with the number of neighbours, which put steps of up to 75 meV per atom in the energies of their measured crystals as we scaled the cells. Such steps turned up with Cr, Mn, Fe, Co, Ni, Ge, Mo, Tc, Ru, Pd, In, Sn, W, Re, Tl and Pb, though seldom with some of them.", "caveats": ["Holding 4f in the core leaves false steps in formation energy. Beyond La's own error against measurement, our sesquioxides in plain r²SCAN are bound too weakly by 0.4 eV for each Pr, 0.25 for Nd and 0.1 for Sm, and too strongly by up to 0.1 for Tb to Er and 0.2 for Tm.", "The steps are smaller in alloys. The energy above competing phases mostly cancels these steps. A frozen 4f shell overstates the lanthanides' contraction. In our r²SCAN tests against measured cells, insulators' volumes were typically 2% too large with Pr or Nd and 1 to 2% too small with Dy to Tm, against 0.5% too large with Y, La or Lu.", "Our PAW files hold the 4f electrons of Nd in the core, as those of a trivalent ion, so its 4f moments and levels are left out unless a method treats that shell by name."]}, "notes": ["Nd is calculated as trivalent, with its 4f electrons held in the core, so their moment and levels are left out. Its PAW file is pslibrary's, regenerated by Quantum ESPRESSO 7.5's atomic code with an added f projector that was set by agreement with VASP.", "Holding 4f in the core leaves false steps in formation energy. Beyond La's own error against measurement, our sesquioxides in plain r²SCAN are bound too weakly by 0.4 eV for each Pr, 0.25 for Nd and 0.1 for Sm, and too strongly by up to 0.1 for Tb to Er and 0.2 for Tm. Gd's and Lu's, with 4f in the valence, are 0.15 and 0.2 too weak on that scale. The steps are smaller in alloys. The energy above competing phases mostly cancels these steps. A frozen 4f shell overstates the lanthanides' contraction. In our r²SCAN tests against measured cells, insulators' volumes were typically 2% too large with Pr or Nd and 1 to 2% too small with Dy to Tm, against 0.5% too large with Y, La or Lu."], "values": {"volume_Å3_per_atom": 9.95, "density_g_per_cm3": 4.98, "formation_energy_eV_per_atom": -0.552, "band_gap_eV": 0.0, "magnetic_order_without_4f_moments": "none"}, "structure": {"cell": {"a": 4.115}, "sites": [["Nd", "1a", 0, 0, 0], ["B", "6f", 0.1996, 0.5, 0.5]], "relaxed_in": "r²SCAN+D3", "starting_structure": "a measured one from the Crystallography Open Database", "before_relaxation": {"space_group": "Pm-3m", "cell": {"a": 4.128}, "sites": [["Nd", "1a", 0, 0, 0], ["B", "6f", 0.207, 0.5, 0.5]]}}, "measured": ["Measured at an unlisted temperature: a = 4.128 Å (Blum and Bertaut, Acta Crystallographica 7, 81, 1954; COD 2311004). The relaxed volume is 0.9% smaller. In the measured cell, the relaxed fractional coordinates put every atom within 0.04 Å of its measured place."], "notes_on_the_results": {"notes": ["Relaxed NdB₆: space group Pm-3m, 7 atoms in the primitive cell, 9.95 Å³ per atom, 4.98 g/cm³", "Neighbours: Nd has 24 B at 3.02 Å. B has 5 B (1 at 1.64 and 4 at 1.75 Å) and 4 Nd at 3.02 Å.", "Formation energy: −0.552 eV per atom, from double hcp Nd (space group P6_3/mmc) and α-rhombohedral B (space group R-3m).", "Magnetism: no moments survive from a start with parallel spins. Nd's 4f moment is left out, since its 4f electrons are held in the core.", "Band gap (r²SCAN+D3): none, so it is a metal. The density of states at the Fermi level, averaged over about 0.1 eV, is 0.10 per eV per atom."]}, "run_times": {"this_calculation": ["Our DFT code, r²SCAN+D3 single point, 4 runs (7 atoms): from 2 s (1,372 k-points) to 3 s (500 k-points, spin-polarised, light settings) on 4 vCPUs (AMD EPYC), summing to 10 s.", "Our DFT code, r²SCAN+D3 relaxation (7 atoms, 9×9×9 k-mesh, 4 steps): 5 s on 4 vCPUs (AMD EPYC).", "Our DFT code, r²SCAN+D3 single point with band energies (7 atoms, 686 k-points, bands at 118 k-points): 7 s on 4 vCPUs (AMD EPYC).", "s-dftd3, D3 dispersion energies at several volumes (7 atoms): 1 s on 4 vCPUs (AMD EPYC).", "Together these used 92 vCPU-seconds."]}}